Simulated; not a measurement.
{"formula": "AgCNH2S2", "space_group": "I-42d", "property": "effective masses", "method": {"name": "r²SCAN without spin–orbit coupling or phonons, as the bare bands' conductivity masses, averaged over each edge's carriers at 300 K", "program": "The DFT code and BoltzTraP2 26.3.1", "known_error": "In our tests against HSE06 with spin–orbit coupling, r²SCAN's mean masses were 8% off for the electrons of 12 semiconductors and 13% off for the holes of nine, which were mostly too light."}, "notes": ["A carrier's mass is the harmonic mean over directions.", "The distance to the next band is the least at one k-point, among the states within 0.1 eV of the edge.", "Coordinates of k are in the reciprocal axes of the conventional cell.", "The remaining notes are on the crystal's structure and ground state.", "r²SCAN puts Cu's and Ag's filled d levels too high, so such a compound's gap is typically 0.6 to 1.1 eV too narrow, and can close."], "structure": {"cell": {"a": 8.057, "c": 12.046}, "sites": [["Ag", "8c", 0, 0, 0.151], ["C", "8d", 0.369, 0.25, 0.125], ["N", "8d", 0.5327, 0.25, 0.125], ["H", "16e", 0.0975, 0.6558, 0.589], ["S", "16e", 0.1006, 0.734, 0.9509]], "relaxed_in": "r²SCAN", "starting_structure": "a calculated one from the Materials Project"}, "values": {"electron_mass_mₑ": 0.79, "electron_masses_by_direction_mₑ": {"in the ab plane": 0.84, "along c": 0.7}, "electron_density_of_states_mass_mₑ": 1.2, "effective_density_of_conduction_states_at_300_K_per_cm3": 3.3e+19, "conduction_bottom_at": "near k = (0, 0, 0.54)", "distance_to_the_next_conduction_band_eV": 0.35, "hole_mass_mₑ": 2.8, "hole_masses_by_direction_mₑ": {"in the ab plane": 2.9, "along c": 2.7}, "hole_density_of_states_mass_mₑ": 7.9, "effective_density_of_valence_states_at_300_K_per_cm3": 5.5e+20, "valence_top_at": "near k = (0.11, 0.11, 0)", "distance_to_the_next_valence_band_eV": 0.0}, "ground_state": {"method": "r²SCAN", "program": "dft", "energy_above_hull_meV_per_atom": 76, "magnetic_order": "none"}, "notes_on_the_results": {"notes": ["The valence band comes within 0.02 eV of its top at a point near k = (0.2, 0, 0.2) too."]}, "run_times": {"this_property": ["r²SCAN single point with band energies, 6 runs (28 atoms, 3×3×3 k-mesh): from 11 s (bands at 18 k-points) to 54 s (bands at 320 k-points) on 16 vCPUs (AMD EPYC), summing to 3.5 min.", "r²SCAN single point with band energies (28 atoms, 3×3×3 k-mesh, bands at 2 k-points): 12 s on 4 vCPUs (AMD EPYC).", "BoltzTraP2, band interpolation and Boltzmann transport (28 atoms, 7 bands, 487 irreducible k-points): 11 s on 4 vCPUs (AMD EPYC).", "Together these used 57 vCPU-minutes."]}}